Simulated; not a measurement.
{"formula": "BiInS3", "space_group": "P2_1/m", "property": "spin–orbit splittings at the band edges", "method": {"name": "r²SCAN with spin–orbit coupling", "program": "dft", "known_error": "In our tests on 11 semiconductors with no atom heavier than tellurium, r²SCAN's split-off energies were typically 5% under the measured ones (in Carrier and Wei, arXiv:cond-mat/0403409), while its gaps are usually too narrow, and its spin splittings have had only one test against measurement (Sakano et al., arXiv:1205.3005)."}, "notes": ["The bands, and so the gap, were made self-consistent with spin–orbit coupling, with no atom moved.", "The crystal has an inversion, which with time reversal keeps every level twofold, so no band's spins are split.", "Coordinates of k are in the reciprocal axes of the conventional cell.", "The remaining notes are on the crystal's structure and ground state.", "Without spin–orbit coupling, the gap in r²SCAN+rVV10 of a compound of Pb, Bi or Po can be far wider than the real one, as it is in PbTe and Bi₂Te₃.", "With spin–orbit coupling a gap in r²SCAN+rVV10 is usually too narrow, so it needn't be nearer the real one than the gap without."], "caution": "The crystal's structure or ground state is in some doubt; see the notes after the results.", "structure": {"cell": {"a": 6.536, "b": 3.887, "c": 9.791, "beta": 92.63}, "sites": [["Bi", "2e", 0.1094, 0.25, 0.3512], ["In", "2e", 0.7438, 0.25, 0.9946], ["S", "2e", 0.0715, 0.25, 0.8511], ["S", "2e", 0.4267, 0.25, 0.1474], ["S", "2e", 0.7481, 0.25, 0.48]], "relaxed_in": "r²SCAN+rVV10", "starting_structure": "a calculated one from the Materials Project"}, "values": {"r²SCAN_gap_without_the_coupling_eV": 1.6, "r²SCAN_gap_with_the_coupling_eV": 1.11, "valence_top_at": "near k = (0.29, 0.17, −0.51)", "conduction_bottom_at": "zone-boundary point k = (0, 0, 0.5)", "valence_spin_splitting_meV": 0, "valence_spin_splitting_coefficient_α_eV_Å": 0, "conduction_spin_splitting_meV": 0, "conduction_spin_splitting_coefficient_α_eV_Å": 0}, "measured": ["Measured on InBiS3 (Pnma): band gap 1.3 eV (film, 500 nm, optical absorption)."], "ground_state": {"method": "r²SCAN+rVV10", "program": "dft", "energy_above_hull_meV_per_atom": 29, "magnetic_order": "none"}, "notes_on_the_results": {"notes": ["Without the coupling, neither edge is a threefold level that lies clear of the other bands, so no split-off energy is given.", "The remaining notes are on the crystal's structure and ground state.", "The crystal lies 29 meV per atom above another structure of this formula, one built by analogy with a form of InSbS₃, in space group Pnma."]}, "run_times": {"this_property": ["r²SCAN single point, 2 runs (10 atoms): 4 s (36 k-points) and 13 s (150 k-points) on 4 vCPUs (AMD EPYC).", "r²SCAN single point with band energies (10 atoms, 36 k-points, bands at 102 k-points): 7 s on 16 vCPUs (AMD EPYC).", "r²SCAN single point with band energies, 3 runs (10 atoms, 36 k-points): from 9 s (bands at 25 k-points) to 11 s (bands at 46 k-points) on 4 vCPUs (AMD EPYC), summing to 30 s.", "r²SCAN+SOC single point with band energies (10 atoms, 36 k-points, with a search for the band edges over many further k-points): 2.4 min on 16 vCPUs (AMD EPYC).", "Together these used 43 vCPU-minutes."]}}